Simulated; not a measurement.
{"formula": "NiPtGeO6", "space_group": "P-31c", "property": "magnetic ground state among collinear orders", "method": {"name": "r²SCAN+U (U = 2.4 eV on Ni)", "program": "dft", "known_error": "On oxides and halides with a U in our tests, it told rightly whether a magnet has a net moment or is an antiferromagnet in 158 of 184, missed measured ordered moments by 0.3 μB on average, and gave an order to 10 of 11 that really have none. Its competing phases and elements may have used one too. Put on one zero, their energies agreed within 0.13 meV per atom in nine of ten, but about one magnetic run in fifty ended in another state."}, "notes": ["The moments are spins alone, and a site's is that within a sphere whose radius is about 0.4 of its atom's shortest bond.", "The values with spin–orbit coupling rest on a further run, with no atom moved and the spins started along c. All the others leave it out.", "The magnetic orders were compared without spin–orbit coupling, which is strong on Pt, and can change which is lowest."], "caution": "Some of these results are doubtful; see the notes after them.", "values": {"magnetic_order": "ferromagnetic", "kind_of_order_is_decided_in_this_method": true, "net_moment_μB_per_formula_unit": 4.0, "magnetisation_T": 0.51, "site_moments_μB": {"Ni": 1.78, "Pt": 0.34, "O": 0.27}, "spin_polarisation_at_fermi_level_percent": -100, "whole_band_gap_of_the_insulating_spin_eV": 3.17, "with_spin_orbit": {"sizes_of_spin_moments_μB": {"Ni": 1.77, "Pt": 0.32, "O": 0.26}, "net_spin_moment_μB_per_formula_unit": 3.87}, "without_it_on_the_same_k_points": {"sizes_of_spin_moments_μB": {"Ni": 1.78, "Pt": 0.34, "O": 0.27}, "net_spin_moment_μB_per_formula_unit": 4.0}, "list_of_orders": [{"order": "parallel spins", "energy_meV_per_magnetic_atom": 0}, {"order": "spins opposed in all of the Ni–Ni pairs at 4.23 Å and none at 5.02 Å", "energy_meV_per_magnetic_atom": 16.5}, {"order": "parallel spins on Ni with Pt opposed", "energy_meV_per_magnetic_atom": 23}, {"order": "spins opposed in none of the Ni–Ni pairs at 4.23 Å and 2/3 at 5.02 Å", "energy_meV_per_magnetic_atom": 42}]}, "structure": {"cell": {"a": 5.021, "c": 8.45}, "sites": [["Ni", "2b", 0, 0, 0], ["Pt", "2c", "1/3", "2/3", 0.25], ["Ge", "2d", "2/3", "1/3", 0.25], ["O", "12i", 0.0121, 0.353, 0.6309]], "relaxed_in": "r²SCAN+U (U = 2.4 eV on Ni)", "starting_structure": "a calculated one from the Alexandria database"}, "ground_state": {"method": "r²SCAN+U", "program": "dft", "energy_above_hull_meV_per_atom": 113}, "notes_on_the_results": {"notes": ["By their coarse meshes of k-points, the list's energies can be several meV off.", "The polarisation is averaged over about 0.1 eV, and is negative since it favours the minority spin.", "This is the lowest state found from 14 collinear starts. The list's distances and energies, per Ni, are from rougher runs with fewer k-points, on the structure relaxed from parallel spins. With the two compared states relaxed and with the full k-points, the best other state lies 13.6 meV per Ni higher. The list leaves out further states, from +43 up.", "The Ni ions lie on a symmetry axis and, by a rough count from the net moment, may have their d level partly filled. Uniform strains that split it led to no clearly lower state, but no run started from a Jahn–Teller distortion that alternates from ion to ion. So r²SCAN+U could have missed a gap that needs such a distortion, or an order of the orbitals or charges.", "The electrons with a U may settle in several states, and this is the lowest that a search found in this cell.", "It is a half-metal, with its gap in the majority spin.", "The crystal comes out as a metal with its U, which suits insulators: a U favours moments, and an order of charges or orbitals that would open a gap can be missed."]}}